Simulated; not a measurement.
{"formula": "ScNiCuSn", "space_group": "F-43m", "property": "orbital make-up of the electronic states", "method": {"name": "r²SCAN, with Löwdin's projections of the states", "program": "our DFT code", "known_error": "In our tests on 61 crystals, our DFT code and VASP agreed within 0.05 eV on a centre and 1 point on a share nine times in ten, but another choice of orbitals often changes a share by 10 to 60% of itself, and typically moves a centre by 0.1 eV, or by 0.3 for an early metal's d and 0.7 for a metal's p."}, "notes": ["Our DFT code projects the states on free atoms' orbitals, made orthogonal by Löwdin's method, and our own script averages over energy, so counts and shares are approximate.", "A shell's centre is the mean energy of the middle 80% of its filled states, over all its element's atoms, and its marks are the means around their 10% and 90% points. Its count includes its share of the bonds, so a formally empty shell has one too.", "Energies are from the Fermi level, and states are counted down to −12 eV, or −17 for Sc 3d, Sn 5s and Sn 5p. A shell may have gaps between its marks, so its centre is a mean and needn't be a level. Weight in a distant band can pull a mark far out, and the centre too.", "Densities of states are of both spins, and are converged to about 5%, except beside narrow peaks and in dips. Those at the Fermi level are averaged over about 0.1 eV, so beside a steep edge they take in its tail.", "The rest of the states lies in shells that aren't named, such as most elements' outer s, or in no orbital, as between the atoms. Most metals' empty p shells aren't projected on, so their neighbours' counts and shares take in part of that weight.", "The d shell of Sc is wide enough to take in part of the neighbours' states, so its weight in the filled states and at the Fermi level can be too high.", "These states are calculated without spin–orbit coupling, which would split Sn 5p."], "values": {"filled_shells": {"Sc 3d": {"electrons_per_atom": 2.1, "centre_eV": -2.34, "lower_mark_eV": -5.8, "upper_mark_eV": -0.3}, "Ni 3d": {"electrons_per_atom": 9.0, "centre_eV": -1.76, "lower_mark_eV": -3.0, "upper_mark_eV": -0.9}, "Cu 3d": {"electrons_per_atom": 9.7, "centre_eV": -3.58, "lower_mark_eV": -4.3, "upper_mark_eV": -2.5}, "Sn 5s": {"electrons_per_atom": 1.4, "centre_eV": -8.56, "lower_mark_eV": -9.8, "upper_mark_eV": -4.1}, "Sn 5p": {"electrons_per_atom": 3.4, "centre_eV": -3.67, "lower_mark_eV": -5.8, "upper_mark_eV": -0.9}}, "states_at_the_fermi_level_per_eV_per_atom": 0.38, "mean_states_per_eV_per_atom_in_ranges_from_the_fermi_level": {"−1.5 to 0 eV": 0.7, "−0.3 to 0 eV": 0.5, "0 to 0.3 eV": 0.28, "0 to 1.5 eV": 0.3}, "shares_at_the_fermi_level_percent": {"Sc 3d": 39, "Ni 3d": 28, "Sn 5p": 14, "Cu 3d": 6, "Sn 5s": 1, "the rest": 13}, "states_at_the_fermi_level_per_eV_per_atom_of_its_element": {"Sc 3d": 0.58, "Ni 3d": 0.42, "Cu 3d": 0.091, "Sn 5s": 0.015, "Sn 5p": 0.21}}, "structure": {"cell": {"a": 6.281}, "sites": [["Sc", "4a", 0, 0, 0], ["Ni", "4c", 0.25, 0.25, 0.25], ["Cu", "4d", 0.75, 0.75, 0.75], ["Sn", "4b", 0.5, 0.5, 0.5]], "relaxed_in": "r²SCAN", "starting_structure": "a calculated one from the Open Quantum Materials Database"}, "ground_state": {"method": "r²SCAN", "program": "our DFT code", "energy_above_hull_meV_per_atom": 59, "magnetic_order": "none"}, "notes_on_the_results": {"notes": ["Within 1.5 eV of the Fermi level the density of states, per eV and atom and averaged over about 0.1 eV, is highest (1.16) at the lower end of that range. Within 1.5 eV of the Fermi level it is lowest (0.21) at +0.40 eV."]}, "run_times": {"this_property": ["Our DFT code, r²SCAN single point with density of states (4 atoms, 10×10×10 k-mesh, 18×18×18 k-mesh for the density of states): 19 s on 4 vCPUs (AMD EPYC)."]}}